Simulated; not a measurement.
{"formula": "RbB3O5", "space_group": "C2/c", "property": "relaxed structure and formation energy", "method": {"name": "r²SCAN", "program": "dft", "known_error": "On oxides and halides in our tests, it missed measured formation enthalpies by 0.07 eV per atom and volumes by 1% on average. Its competing phases and elements may have used any of our builds. Put on one zero, their energies agreed within 0.13 meV per atom in nine of ten, but about one magnetic run in fifty ended in another state."}, "notes": ["A learned potential took the relaxation's first steps, and DFT finished it. No distortion of lower symmetry was looked for, except any that an order of spins or orbitals brings, so the crystal may be unstable against one.", "The hull is built from a list of measured and predicted phases of these elements, in the same method. Most of those were relaxed by a learned potential and then loosely by DFT, which in a few left the potential's cell as it was.", "A label such as B1 counts that element's sites, in the structure's order.", "The formation energy is relative to bcc Rb, α-rhombohedral B and O₂ molecules.", "A real form can lie above another if it is made at high pressure or temperature. DFT can also misrank two forms, as r²SCAN puts rutile above anatase, and hcp Co above bcc.", "The gap in r²SCAN is typically 20 to 30% too narrow, by our tests."], "values": {"formation_energy_eV_per_atom": -2.572, "energy_above_hull_meV_per_atom": 11, "cohesive_energy_eV_per_atom": 6.3, "band_gap_eV": 6.52, "gap_is_direct": true, "least_direct_gap_eV": 6.52, "density_g_per_cm3": 3.37, "volume_Å3_per_atom": 10.84, "magnetic_order": "none", "dimensions_of_bonding": 3, "is_polar": false, "nearest_neighbours_Å": {"B–O": 1.37, "Rb–O": 2.74}, "neighbours": {"Rb": "7 O at 2.74 to 3.24 Å [3 more O at 3.36 to 3.44 Å]", "B1 and B3": "4 O at 1.41 to 1.55 Å", "B2": "3 O (2 at 1.37 and 1 at 1.38 Å)", "O1": "3 B (2 at 1.52 and 1 at 1.55 Å)", "O2": "2 B at 1.38 and 1.44 Å (123° apart) and 1 Rb at 2.74 Å", "O3 and O4": "2 B at 1.37 to 1.46 Å (120 to 130° apart) and 2 Rb at 2.81 to 3.20 Å", "O5": "2 B at 1.37 and 1.48 Å (117° apart) and 2 Rb at 2.77 and 3.24 Å"}, "shortest_distances_of_other_pairs_Å": {"Rb–B": 3.36, "Rb–Rb": 3.41}, "lowest_mixture_of_other_formulas": [{"formula": "Rb5B19O31", "space_group": "C2/c", "share_of_atoms": 0.679, "formation_energy_eV_per_atom": -2.592, "structure_is_from": "the Materials Project"}, {"formula": "Rb2B4O7", "space_group": "P-1", "share_of_atoms": 0.321, "formation_energy_eV_per_atom": -2.558, "structure_is_from": "the Materials Project"}], "energy_above_that_mixture_meV_per_atom": 9}, "measured": ["Measured on RbB3O5 (P212121): volume 12.75 Å³/atom (diffraction)."], "structure": {"cell": {"a": 9.852, "b": 8.873, "c": 9.193, "beta": 103.88}, "sites": [["Rb", "8f", 0.078, 0.1549, 0.4464], ["B", "8f", 0.0738, 0.4616, 0.9325], ["B", "8f", 0.1801, 0.2512, 0.8204], ["B", "8f", 0.2026, 0.492, 0.2358], ["O", "8f", 0.0819, 0.4916, 0.0971], ["O", "8f", 0.0911, 0.3036, 0.9041], ["O", "8f", 0.1546, 0.4418, 0.3644], ["O", "8f", 0.1865, 0.099, 0.799], ["O", "8f", 0.2454, 0.1489, 0.2431]], "relaxed_in": "r²SCAN", "before_relaxation": {"source": "a calculated one from the Materials Project", "space_group": "C2/c", "cell": {"a": 9.972, "b": 8.966, "c": 9.308, "beta": 103.23}, "sites": [["Rb", "8f", 0.0784, 0.1556, 0.4456], ["B", "8f", 0.0733, 0.4608, 0.9322], ["B", "8f", 0.1803, 0.2518, 0.8199], ["B", "8f", 0.2011, 0.4916, 0.2348], ["O", "8f", 0.0814, 0.4919, 0.096], ["O", "8f", 0.0911, 0.303, 0.904], ["O", "8f", 0.1531, 0.4425, 0.3632], ["O", "8f", 0.1888, 0.1, 0.8001], ["O", "8f", 0.247, 0.1479, 0.2452]]}}, "notes_on_the_results": {"notes": ["Through its 4 O, B1 shares an edge with 1 B, and corners with 4 B (B–O–B 120 to 134°). Through its 3 O, B2 shares corners with 3 B (B–O–B 117 to 130°). Through its 4 O, B3 shares corners with 5 B (B–O–B 117 to 134°). That count leaves out Rb.", "The crystal lies 11 meV per atom above another structure of this formula, one from the Materials Project in space group P2_12_12_1. That structure has a formation energy of −2.583 eV per atom and 12.5 Å³ per atom, and is listed with 36 atoms in its primitive cell. On its own mesh of k-points, that structure's gap is 6.2 eV in r²SCAN. The Materials Project or the COD lists a sample in that space group.", "The relaxed crystal is itself among the listed phases, one from the Materials Project, and the Materials Project or the COD lists a sample in its space group.", "No moments survive from a start with parallel spins.", "The band gap is direct, at Γ."]}, "run_times": {"relaxation_and_ground_state": ["The learned potential PET-MAD, first guess at the structure, which DFT may not use (36 atoms): 23 s on 4 vCPUs (AMD EPYC).", "r²SCAN single point, 2 runs (36 atoms): 9 s (30 k-points, spin-polarised) and 14 s (128 k-points) on 16 vCPUs (AMD EPYC).", "r²SCAN relaxation (36 atoms, 30 k-points, 5 steps): 11 s on 16 vCPUs (AMD EPYC).", "r²SCAN single point with band energies, 2 runs (36 atoms, 30 k-points): 6 s (bands at 5 k-points) and 16 s (bands at 78 k-points) on 16 vCPUs (AMD EPYC).", "Together these used 16 vCPU-minutes."]}}